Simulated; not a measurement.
{"formula": "SmTiO3", "space_group": "Pnma", "property": "surface energy and band edges", "of": {"face": "(1 0 0)", "termination": "2 O, with Sm at 0.71 Å beneath it as cut"}, "method": {"name": "r²SCAN+U (U = 1.4 eV on Ti) on a slab, with HSE06 for the band edges that are marked so", "program": "our DFT code", "known_error": "Magnets with a gap are untested, and on ten faces of other crystals ionisation energies were on average 0.8 eV too low in r²SCAN and 0.4 eV off in HSE06, and up to 1.7 and 1.1 too low. No slab in those tests had a U."}, "notes": ["The slab was started in the crystal's magnetic order, and no other was tried at the face.", "The moments are sizes, for each element's outermost atoms, however deep those lie. Each is within a sphere whose radius is about 0.4 of its atom's shortest bond, so a change in that bond at the face changes the value by that alone.", "The cut breaks 14.4 Sm–O (2.39 to 2.55 Å) and 9.6 Ti–O (2.10 Å) bonds per nm², for the two new faces together.", "The band edges leave out the 4f levels of Sm, which may really lie in the gap and set the ionisation energy or the affinity.", "The slab is bare and stoichiometric. A learned potential (PET-OMat) chose its cut and starting positions, from which r²SCAN+U relaxed it, with its middle held. A reconstruction may have been missed.", "The remaining notes are on the crystal's structure and ground state.", "Sm is calculated as trivalent, with its 4f electrons held in the core, so their moment and levels are left out. Its PAW file is pslibrary's, regenerated with an added f projector that was set by agreement with VASP.", "Sm's empty 4f level may really lie below the conduction band, and narrow the gap.", "r²SCAN+U can choose the wrong magnetic order, or give one to a crystal that really has none.", "A U can give moments to a compound with one d electron that really has none, as it does the metal SrVO₃, and VO₂, whose ions really pair."], "caution": "Some of these results are doubtful; see the notes after them.", "values": {"surface_energy_J_per_m2": 1.35, "ionisation_energy_eV": 3.44, "electron_affinity_eV": 2.35, "ionisation_energy_hse06_eV": 3.81, "electron_affinity_hse06_eV": 1.78, "gap_at_face_eV": 1.1, "tensile_surface_stress_averaged_over_directions_N_per_m": 1.0, "outer_atoms_move_out_from_slab_middle_A": {"O": -0.22}, "moment_within_spheres_of_topmost_atoms_μB": {"Ti": 0.54}, "their_moment_within_spheres_in_the_crystal_μB": {"Ti": 0.68}}, "structure": {"cell": {"a": 5.774, "b": 7.699, "c": 5.422}, "sites": [["Sm", "4c", 0.0712, 0.25, 0.4787], ["Ti", "4a", 0, 0, 0], ["O", "4c", 0.4668, 0.25, 0.6108], ["O", "8d", 0.1937, 0.5524, 0.6955]], "relaxed_in": "r²SCAN+U (U = 1.4 eV on Ti)", "starting_structure": "a calculated one from the Materials Project", "slab": {"atoms": 60, "thickness_A": 17.3, "surface_cell": {"a": 5.42, "b": 7.7, "gamma": 90.0}}}, "ground_state": {"method": "r²SCAN+U", "program": "our DFT code", "energy_above_hull_meV_per_atom": 0, "magnetic_order_without_4f_moments": "ferromagnetic"}, "notes_on_the_results": {"notes": ["Those differ slightly, which adds to the error of any difference between the runs, and can by itself fail a check.", "In HSE06 the crystal and the slab may have their open shells in different states, so its band edges are less sure.", "In the slab's middle, the orbitals that have a U started from the crystal's own filling. Near its faces they went on from a thinner slab's, which had started from that too. The free atoms were slightly shaken. Some or all of the outer Ti ions ended in another filling than the crystal's. The outer ions' other fillings weren't searched, and one may lie lower.", "The remaining notes are on the crystal's structure and ground state.", "The lowest calculated mixture of competing phases rests on the fitted energy of Ti, with which that metal's compounds are usually off by 0.1 eV for each of its atoms, and seldom by over 0.3. Alloys and other metal-rich compounds of Ti are left out in r²SCAN+U, and one of them might lower the mixture."]}, "run_times": {"this_property": ["The learned potential PET-OMat, first guess at the structure, which DFT may not use (20 atoms): 15 s on 4 vCPUs (AMD EPYC).", "The learned potential PET-OMat, screening and relaxations of candidate slabs, 4 runs: from 86 s (at most 96 atoms, 1 face) to 4.3 min (at most 96 atoms, 12 faces) on 16 vCPUs (AMD EPYC), summing to 9.9 min.", "Our DFT code, r²SCAN+U relaxation in a fixed cell, 10 runs (spin-polarised): from 26 s (20 atoms, 60 k-points, 5 steps) to 3.8 min (60 atoms, 20 k-points, cell with vacuum, 7 steps) on 16 vCPUs (AMD EPYC), summing to 17 min.", "Our DFT code, r²SCAN+U single point, 3 runs (20 atoms, spin-polarised): from 15 s (60 k-points) to 34 s (4×4×4 k-mesh) on 4 vCPUs (AMD EPYC), summing to 65 s.", "Our DFT code, r²SCAN+U single point, 12 runs (spin-polarised): from 17 s (20 atoms, 150 k-points) to 25 min (60 atoms, 100 k-points, cell with vacuum) on 16 vCPUs (AMD EPYC), summing to 36 min.", "Our DFT code, r²SCAN+U single point with band energies, 3 runs (60 atoms, spin-polarised, cell with vacuum): from 2.7 min (12 k-points, bands at 29 k-points) to 4.9 min (30 k-points, bands at 38 k-points) on 16 vCPUs (AMD EPYC), summing to 10 min.", "Our DFT code, r²SCAN+U single point with band energies (20 atoms, 36 k-points, bands at 1 k-point, spin-polarised): 13 s on 4 vCPUs (AMD EPYC).", "Our DFT code, HSE06 single point with band energies (20 atoms, 36 k-points, bands at 1 k-point, spin-polarised): 3.6 min on 16 vCPUs (AMD EPYC).", "Our DFT code, HSE06 single point, 3 runs (40 atoms, spin-polarised, cell with vacuum): from 31 min (6 k-points) to 62 min (9 k-points) on 16 vCPUs (AMD EPYC), summing to 2.2 h.", "Our DFT code, r²SCAN+U single point (60 atoms, 16 k-points, spin-polarised, cell with vacuum): 4.5 min on 32 vCPUs (Intel Xeon).", "Together these used 57 vCPU-hours.", "These runs were for 4 cuts of its faces together."]}}